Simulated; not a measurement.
{"formula": "CsBi2", "space_group": "Fd-3m", "property": "orbital make-up of the electronic states", "method": {"name": "r²SCAN+rVV10, with Löwdin's projections of the states", "program": "our DFT code", "known_error": "In our tests on 61 crystals, our DFT code and VASP agreed within 0.05 eV on a centre and 1 point on a share nine times in ten, but another choice of orbitals often changes a share by 10 to 60% of itself, and typically moves a centre by 0.1 eV, or by 0.3 for an early metal's d and 0.7 for a metal's p."}, "notes": ["Our DFT code projects the states on free atoms' orbitals, made orthogonal by Löwdin's method, and our own script averages over energy, so counts and shares are approximate.", "A shell's centre is the mean energy of the middle 80% of its filled states, over all its element's atoms, and its marks are the means around their 10% and 90% points. Its count includes its share of the bonds, so a formally empty shell has one too.", "Energies are from the Fermi level, and states are counted down to −17 eV. A shell may have gaps between its marks, so its centre is a mean and needn't be a level. Weight in a distant band can pull a mark far out, and the centre too.", "Densities of states are of both spins, and are converged to about 5%, except beside narrow peaks and in dips. Those at the Fermi level are averaged over about 0.1 eV, so beside a steep edge they take in its tail.", "The empty d shell of Cs isn't projected on, though those of Ca, Sr and Ba are. So the other atoms' figures take in part of that weight, and can read up to about a fifth higher than they would beside one of those three.", "The rest of the states lies in shells that aren't named, such as most elements' outer s, or in no orbital, as between the atoms. Most metals' empty p shells aren't projected on, so their neighbours' counts and shares take in part of that weight.", "These states are calculated without spin–orbit coupling, which would split Bi 6p and Cs 5p."], "structure": {"origin_choice": 2, "cell": {"a": 9.688}, "sites": [["Cs", "8a", 0.125, 0.125, 0.125], ["Bi", "16d", 0.5, 0.5, 0.5]], "relaxed_in": "r²SCAN+rVV10", "starting_structure": "a calculated one from the Materials Project"}, "values": {"filled_shells": {"Cs 5p": {"electrons_per_atom": 6.0, "centre_eV": -9.41, "lower_mark_eV": -10.0, "upper_mark_eV": -9.2}, "Bi 6s": {"electrons_per_atom": 1.9, "centre_eV": -10.58, "lower_mark_eV": -12.3, "upper_mark_eV": -7.3}, "Bi 6p": {"electrons_per_atom": 3.4, "centre_eV": -2.1, "lower_mark_eV": -5.8, "upper_mark_eV": -0.5}}, "states_at_the_fermi_level_per_eV_per_atom": 0.43, "mean_states_per_eV_per_atom_in_ranges_from_the_fermi_level": {"−1.5 to 0 eV": 0.55, "−0.3 to 0 eV": 0.47, "0 to 0.3 eV": 0.45, "0 to 1.5 eV": 0.42}, "shares_at_the_fermi_level_percent": {"Bi 6p": 88, "Bi 6s": 5, "the rest": 7}, "states_at_the_fermi_level_per_eV_per_atom_of_its_element": {"Bi 6s": 0.03, "Bi 6p": 0.57}}, "ground_state": {"method": "r²SCAN+rVV10", "program": "our DFT code", "energy_above_hull_meV_per_atom": 0, "magnetic_order": "none"}, "notes_on_the_results": {"notes": ["Within 1.5 eV of the Fermi level the density of states, per eV and atom and averaged over about 0.1 eV, is highest (0.72) at −1.40 eV. Within 1.5 eV of the Fermi level it is lowest (0.32) at +1.20 eV.", "The remaining notes are on the crystal's structure and ground state.", "An estimate puts this formula's other structure higher. It rests on a stored DFT result in our DFT code's r²SCAN, shifted by a fit to the scale of our DFT code's r²SCAN+rVV10. Only the shift depends on a structure that a learned potential relaxed."]}, "run_times": {"this_property": ["Our DFT code, r²SCAN+rVV10 single point with density of states (6 atoms, 7×7×7 k-mesh, 12×12×12 k-mesh for the density of states): 25 s on 4 vCPUs (AMD EPYC)."]}}